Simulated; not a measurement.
{"formula": "Sr2Pt3ZnGe4", "space_group": "P-4m2", "property": "surface energy and work function", "of": {"face": "(0 0 1)", "terminations": ["Sr, with Pt at 1.32 Å beneath it as cut", "Ge, with PtZn at 1.36 Å beneath it as cut"]}, "method": {"name": "r²SCAN on a slab", "program": "dft", "known_error": "In our r²SCAN tests, work functions were 0.2 eV too low on average and up to 0.7 (37 faces of 16 crystals), and five elements' mean surface energies within 21% of measurement; compounds' are untested."}, "notes": ["The surface stress is rough: in our test on one face of a metal, it went from 0.8 to 1.9 N/m with the mesh and the thickness.", "The cut breaks 20.8 Sr–Ge (3.33 Å), 10.4 Sr–Pt (3.38 Å), 10.4 Sr–Zn (3.38 Å) and 5.2 Pt–Ge (2.52 Å) bonds per nm², for the two new faces together.", "The slab's two sides differ, so its energy and stress are their means, and any pair of numbers is in the order of the terminations.", "The slab is bare and stoichiometric. A learned potential (PET-OMat) chose its cut and starting positions, from which r²SCAN relaxed it, with its middle held. A reconstruction may have been missed, and no other thickness was tried.", "The values leave out spin–orbit coupling."], "values": {"mean_surface_energy_J_per_m2": 1.18, "work_function_eV": [2.24, 4.68], "mean_tensile_surface_stress_averaged_over_directions_N_per_m": -0.3, "outer_atoms_move_out_from_slab_middle_A": [{"Sr": -0.15}, {"Ge": -0.2}]}, "structure": {"cell": {"a": 4.39, "c": 10.24}, "sites": [["Sr", "2g", 0, 0.5, 0.2504], ["Pt", "1a", 0, 0, 0], ["Pt", "2g", 0, 0.5, 0.6205], ["Zn", "1b", 0.5, 0.5, 0], ["Ge", "1c", 0.5, 0.5, 0.5], ["Ge", "1d", 0, 0, 0.5], ["Ge", "2g", 0, 0.5, 0.8669]], "relaxed_in": "r²SCAN", "starting_structure": "a calculated one from the Alexandria database", "slab": {"atoms": 20, "thickness_A": 20.5, "surface_cell": {"a": 4.39, "b": 4.39, "gamma": 90.0}}}, "ground_state": {"method": "r²SCAN", "program": "dft", "energy_above_hull_meV_per_atom": 11, "magnetic_order": "none"}, "notes_on_the_results": {"notes": ["Another cut of this face gives 1.12 J/m², as the mean of its two sides."]}, "run_times": {"this_property": ["The learned potential PET-OMat, first guess at the structure, which DFT may not use (10 atoms): 12 s on 4 vCPUs (AMD EPYC).", "The learned potential PET-OMat, screening and relaxations of candidate slabs, 3 runs (at most 112 atoms): from 32 s (1 face) to 4.9 min (13 faces) on 16 vCPUs, summing to 6.2 min.", "r²SCAN relaxation in a fixed cell, 4 runs (cell with vacuum): from 28 s (20 atoms, 81 k-points, 4 steps) to 2.2 min (40 atoms, 24 k-points, 5 steps) on 16 vCPUs, summing to 5.9 min.", "r²SCAN single point, 8 runs: from 12 s (10 atoms, 1,183 k-points) to 4.5 min (30 atoms, 78 k-points, cell with vacuum) on 16 vCPUs, summing to 11 min.", "Together these used 6.1 vCPU-hours.", "These runs were for 4 cuts of its faces together."]}}